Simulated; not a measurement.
{"formula": "Mn2TiS6", "space_group": "C2/m", "property": "band gap", "method": {"name": "HSE06, without phonons or spin–orbit coupling", "program": "dft", "known_error": "In our tests on 44 magnetic insulators of 3d metals, HSE06 missed the measured gap, mostly an edge of absorption, by 0.7 eV on average, and was usually too wide."}, "notes": ["Whether the gap is direct is judged in the zone of the magnetic cell, which is twice as large as the crystal's primitive cell and folds its bands.", "HSE06 can hold up moments and open a false gap in a compound that is really a metal, as many with one d electron or a mixed valence are.", "The remaining notes are on the crystal's structure and ground state.", "r²SCAN+rVV10 can choose the wrong magnetic order, or give one to a crystal that really has none."], "caution": "The crystal's structure or ground state is in some doubt; see the notes after the results.", "structure": {"cell": {"a": 14.979, "b": 3.37, "c": 7.064, "beta": 106.98}, "sites": [["Mn", "4i", 0.3343, 0, 0.6692], ["Ti", "2a", 0, 0, 0], ["S", "4i", 0.1688, 0, 0.1022], ["S", "4i", 0.1716, 0, 0.5635], ["S", "4i", 0.4976, 0, 0.7541]], "relaxed_in": "r²SCAN+rVV10", "starting_structure": "a calculated one from the Alexandria database"}, "values": {"band_gap_eV": 0.82, "gap_type": "direct", "least_direct_gap_eV": 0.82}, "ground_state": {"method": "r²SCAN+rVV10", "program": "dft", "energy_above_hull_meV_per_atom": 14, "band_gap_eV": 0.26, "magnetic_order": "antiferromagnetic"}, "notes_on_the_results": {"notes": ["The remaining notes are on the crystal's structure and ground state.", "Calculated moments can open a gap as narrow as this crystal's in one that is really a metal, as r²SCAN's do in TaSe₂, though a real gap may also be wider."]}, "run_times": {"this_property": ["HSE06 single point with band energies, 3 runs (18 atoms, 18 k-points, spin-polarised): from 40 s (bands at 5 k-points) to 52 s (bands at 9 k-points) on 16 vCPUs (AMD EPYC), summing to 2.4 min.", "PBEsol+U single point, 6 runs (18 atoms, 10 k-points, spin-polarised): 10 to 15 s each on 4 vCPUs (AMD EPYC), summing to 69 s.", "PBEsol+U search for the lowest filling of the orbitals (18 atoms, 10 k-points, spin-polarised, light settings): 7 s on 4 vCPUs (AMD EPYC).", "Together these used 43 vCPU-minutes."]}}